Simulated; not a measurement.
{"formula": "C6H12O4", "space_group": "P2/c", "property": "effective masses", "method": {"name": "r²SCAN+rVV10 without spin–orbit coupling or phonons, as the bare bands' conductivity masses, averaged over each edge's carriers at 300 K", "program": "The DFT code and BoltzTraP2 26.3.1"}, "notes": ["A carrier's mass is the harmonic mean over directions.", "The distance to the next band is the least at one k-point, among the states within 0.1 eV of the edge.", "Values are capped at 50 mₑ. A heavier mass is only rough, and the interpolation's noise can make it far too light.", "Coordinates of k are in the reciprocal axes of the conventional cell.", "The remaining notes are on the crystal's structure and ground state.", "In a crystal of molecules, the gap in r²SCAN+rVV10 was typically 35 to 45% narrower than by G₀W₀ in our tests."], "structure": {"cell": {"a": 5.782, "b": 5.79, "c": 10.318, "beta": 94.59}, "sites": [["C", "4g", 0.1647, 0.1662, 0.4849], ["C", "4g", 0.2483, 0.2291, 0.6228], ["C", "4g", 0.2837, 0.2995, 0.3832], ["H", "4g", 0.1603, 0.13, 0.6935], ["H", "4g", 0.2163, 0.4123, 0.6376], ["H", "4g", 0.2188, 0.2459, 0.2857], ["H", "4g", 0.2511, 0.4833, 0.3957], ["H", "4g", 0.4341, 0.1961, 0.6367], ["H", "4g", 0.47, 0.2678, 0.3971], ["O", "4g", 0.0772, 0.2108, 0.044], ["O", "4g", 0.2044, 0.0712, 0.9557]], "relaxed_in": "r²SCAN+rVV10", "starting_structure": "a measured one from the Crystallography Open Database"}, "values": {"electron_mass_mₑ": 16, "electron_masses_by_direction_mₑ": {"at 2° from a": 12, "along b": 12, "at 2° from the normal to the ab plane": "over 50"}, "electron_density_of_states_mass_mₑ": 25, "effective_density_of_conduction_states_at_300_K_per_cm3": 3.2e+21, "conduction_bottom_at": "near k = (0.11, 0.23, −0.38)", "distance_to_the_next_conduction_band_eV": 0.0, "hole_mass_mₑ": 18, "hole_masses_by_direction_mₑ": {"at 12° from the normal to the ab plane": 7.8, "at 12° from a": 29, "along b": "over 50"}, "hole_density_of_states_mass_mₑ": 16, "effective_density_of_valence_states_at_300_K_per_cm3": 1.7e+21, "valence_top_at": "zone-boundary point k = (0.5, 0, 0)", "distance_to_the_next_valence_band_eV": 0.0}, "ground_state": {"method": "r²SCAN+rVV10", "program": "dft", "energy_above_hull_meV_per_atom": 382, "magnetic_order": "none"}, "notes_on_the_results": {"notes": ["The conduction band comes within 0.02 eV of its bottom at a point near k = (0.2, 0.13, −0.33) too.", "Electrons, whose edge lies at a point near k = (0.11, 0.23, −0.38): 11.7 mₑ at 2° from a, 12.4 along b and 53 at 2° from the normal to the ab plane, with a harmonic mean of 16.3. Their band comes within 0.02 eV of that edge at a point near k = (0.2, 0.13, −0.33). Their density-of-states mass, with all bands and valleys, is 25.1 mₑ. At the edge's own wavevector, the next band lies 0.04 eV higher. Among the states within 0.1 eV of the edge, that vertical distance falls to zero.", "Holes, whose edge lies at the zone-boundary point k = (0.5, 0, 0): 7.79 mₑ at 12° from the normal to the ab plane, 28.6 at 12° from a and 220 along b, with a harmonic mean of 17.9. Their density-of-states mass, with all bands and valleys, is 16.4 mₑ. At the edge's own wavevector, the next band lies 0.19 eV lower. Among the states within 0.1 eV of the edge, that vertical distance falls to zero.", "The remaining notes are on the crystal's structure and ground state.", "Its volume ends 7% smaller than in the measured structure from which it began. The calculation leaves out thermal and zero-point expansion.", "Another structure of this formula, a measured one (COD 5000204) in space group P2_1/c, made of separate C₃H₆O₂ molecules, lies 292 meV per atom below the crystal."], "on_the_method": {"known_error": "We have no test on crystals of molecules or on bands as narrow as its electrons' and holes', whose masses depend strongly on the functional, and whose real carriers often hop as small polarons."}}, "run_times": {"this_property": ["r²SCAN+rVV10 single point with band energies, 6 runs (44 atoms, 36 k-points): from 6 s (bands at 1 k-point) to 36 s (bands at 320 k-points) on 16 vCPUs, summing to 2.0 min.", "BoltzTraP2, band interpolation and Boltzmann transport (44 atoms, 8 bands, 564 irreducible k-points): 6 s on 4 vCPUs (AMD EPYC).", "Together these used 32 vCPU-minutes."]}}